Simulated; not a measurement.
{"step": "Ru(acac)3* → Ru(acac)2* + acac*", "covered_by": "O*, 10 in the cell, or 5.9 a nm²", "abbreviations": {"acac": "acetylacetonate, C5H7O2"}, "face": "Ru(10-15)", "about": "Part of a network of reactions for the thermal atomic layer deposition of Ru on itself. The slab was cut from the crystal at rev-vdW-DF2's lattice (a = 2.711, c = 4.276 Å), and is 7.2 Å thick, with its lowest 50% of atoms held. It has narrow (0001) terraces, between steps of both close-packed sorts. In rev-vdW-DF2's tests of this slab with Cl, CO and an adatom, a finer k-mesh than the energies' moved an energy of adsorption by up to 0.01 eV (0.6%), a wider cell (where the site was the same) by 0.01 eV (0.6%), and more held layers by 0.13 eV (7.0%), where the percentages are of those energies' mean size.", "method": "Plane-wave PAW DFT in our DFT code. rev-vdW-DF2 made the structures and vibrations, from starts that learned potentials proposed, and r²SCAN+rVV10, optB88-vdW and RPBE are single points on those structures. optB88-vdW is close kin to rev-vdW-DF2, so their agreement shows little. RPBE has no dispersion, so it binds large fragments too weakly, to the slab and to each other. A star marks what is adsorbed. Energies are electronic, with no zero-point energy unless they say so. PET-MAD ran with D3 dispersion. The slab is Ru100, with its lowest 50 atoms held, in a cell of 1.69 nm² by 27.5 Å, with a dipole correction. Its k-mesh is 2×2 shifted for structures and 2×2 shifted for energies, which are extrapolated from a Gaussian smearing of 0.2 eV. Each energy had a search for lower electronic states. rev-vdW-DF2's also tested for a magnet, and the other methods have spin only where it found one. In a bond or a structure the slab's atoms are marked (s) and the layer's (l), and z is from the slab's highest atom under the layer alone. Atoms count as bonded within 1.22 times the sum of their covalent radii plus 0.1 Å, and hollows of different stacking aren't told apart. Wavenumbers are with the slab held still, so by the reduced mass the stretch of a bond to one of its atoms is too low, by up to about half where that atom is much the lighter. The layer is held still too, so the stretch of a heavy atom's bond to one of its light atoms can be several times too low. The layer's copies are spectators, and whatever the equation names is added to them. Every structure has that same count, which stay whole on the slab but are arranged anew, and its energy is taken against the layer alone, as its own search arranged it, which needn't be the lowest way. What is added can squeeze the spectators into the rest of a small cell, which can cost more than on a wide face at this coverage. Only a metal atom that is added, bare or in a complex, may bond to spectators, and not if one of its ligands is their like. Any other bond to one counts as another species, and so as another step. Whether such a layer would form, or last at a process's temperature, isn't tested here. Each reactant and product is at its lowest found, in a cell of its own with the whole layer. But Ru(acac)3* was sought by landing the free molecule, so a lower form may lie behind a barrier. A path may pass through such a form, and the values still count from the given one.", "the_layer_alone_in_rev-vdW-DF2": {"copies_by_their_bonds": {"O to 3 Ru": 8, "O to 2 Ru": 2}}, "search": "The learned potential PET-MAD began 32 scans, tried tops in 96 further arrangements of the spectators, and refined the lowest. A further search put DFT's top on the clean face among the spectators. DFT tried only the lowest few paths, and a lower one may exist. Moves between sites, of the spectators too, are taken to be faster than the step.", "known_errors": ["Against 15 barriers of small molecules on Ru, Rh, Ir and NiAl, derived from measurements (three are those of functionals that match molecular beams, one of them RPBE), the mean absolute error was 0.41 eV (46% of the mean size) in rev-vdW-DF2, 0.50 (55%) in r²SCAN+rVV10, 0.35 (39%) in optB88-vdW and 0.16 (18%) in RPBE. On average rev-vdW-DF2 put the 7 from the gas 0.56 eV (77%) too low, the 5 splittings on the surface 0.29 eV (31%) too low and the 3 recombinations 0.28 eV (22%) too high. In rev-vdW-DF2, 29 differences between them of over 0.2 eV (0.87 on average) were 58% off, and 86% had the right sign. So rev-vdW-DF2 missed our pass mark (0.2 eV and 25%, with differences under 50% off and 85% right in sign). RPBE met it. Trends between faces are barely tested. No measured case had a halogen, a precursor or a large ligand, or was on Mo or a silicide.", "In all 26 whole reactions that were checked against tabulated enthalpies (of metal halides, carbonyls and RuO₄), all four methods put the way from the gaseous precursor to the film too far uphill, by a mean 1.6 to 1.9 eV a molecule (47% to 57% of the mean size). Their spread doesn't show this error, and how it's shared among the steps is unknown.", "That check is of clean faces. Among spectators only two values were checked, water's binding among O on Ru and CO's barrier to burning among O on Rh (with 0.44 of a layer, against the measured 0.5), and the mean absolute error was 0.18 eV (20% of the mean size) in rev-vdW-DF2, 0.33 (37%) in r²SCAN+rVV10, 0.18 (21%) in optB88-vdW and 0.27 (30%) in RPBE. These are too few for a pass.", "A lower arrangement may exist. A fragment that is no step's reactant has seldom had such a start.", "Of 161 random states and tops on covered faces, a search twice as long from another seed found one lower by over 0.1 eV for 29 (18%), by 1.12 eV at most, and only a higher one for 25. It found one for 1 of the 2 that had none.", "In 14 random cases with no spin in the narrower cells, VASP's r²SCAN+rVV10 gave the saddles' heights over their two ends within 0.008 eV of this program's on average (1.0% of their mean size), and 0.04 eV at worst."], "outcome": "The top is a saddle that was converged on DFT's forces, with a negative curvature along its mode. DFT relaxations from its two sides gave the structures before and after it. Those could stop at 0.05 eV/Å, so either may be a shelf and no true minimum.", "top_above_the_reactants_eV": {"covered": {"rev-vdW-DF2": 0.67, "r²SCAN+rVV10": 0.74, "optB88-vdW": 0.68, "RPBE": 0.5, "range": "0.24 eV, 37% of their mean size (0.07 eV without RPBE)"}, "clean": {"rev-vdW-DF2": 0.64, "r²SCAN+rVV10": 0.67, "optB88-vdW": 0.75, "RPBE": 0.97}}, "top_above_the_free_molecule_eV": {"covered": {"rev-vdW-DF2": -2.49, "r²SCAN+rVV10": -3.19, "optB88-vdW": -2.77, "RPBE": 2.06, "range": "5.25 eV, 200% of their mean size (0.70 eV without RPBE)", "signs": "differ, but only by RPBE's"}, "clean": {"rev-vdW-DF2": -4.96, "r²SCAN+rVV10": -5.76, "optB88-vdW": -4.88, "RPBE": -0.48}}, "rise_of_the_top_from_the_clean_face_eV": {"rev-vdW-DF2": 2.47, "r²SCAN+rVV10": 2.57, "optB88-vdW": 2.1, "RPBE": 2.54, "range": "0.47 eV, 19% of their mean size (0.47 eV without RPBE)", "signs": "agree"}, "entrance": "PET-MAD pressed the molecule through the layer onto the slab and lifted it off in several ways, and DFT relaxed only the highest point of the lowest one or two, with the height of its centre held and springs that keep its bonds from stretching far, which can raise it. A point whose layer then moved by over 0.8 Å is passed over, so the easiest way in may be lower. It lay 3.7 Å from the slab, and at -0.70 eV against the free molecule in rev-vdW-DF2. So no clear barrier over the gas was seen, but the potential may hide one further in.", "rates": {"about": "By transition-state theory, at kT/h over the highest in free energy of the top and the two sides, with no tunnelling, diffusion or count of equivalent paths. Where two fragments meet, a constant is per site, and is to be multiplied by both coverages. The adsorbate's atoms vibrate harmonically on a rigid slab, with imaginary modes and those under 50 cm⁻¹ raised to that, which understates the entropy of what is loosely bound. They leave out the layer's own vibrations and the entropy of its arrangements. The products apart have no energy here, so no rise to them is counted.", "°C": [200, 300, 400], "forward": {"rev-vdW-DF2_zero_point_change_to_the_top_eV": -0.04, "rev-vdW-DF2_prefactor_over_the_top_at_300_°C_per_s": "1.1e+13", "log10_rate_constant_per_s": {"rev-vdW-DF2": [6.3, 7.5, 8.4], "r²SCAN+rVV10": [5.6, 6.9, 7.9], "optB88-vdW": [6.2, 7.5, 8.3], "RPBE": [8.1, 9.0, 9.7], "range": [2.5, 2.1, 1.8], "range_without_RPBE": [0.7, 0.6, 0.5]}}, "from_the_gas": {"about": "Of an ideal gas that is trapped at every collision, and then either leaves or takes this step, on 15 sites a nm². It assumes a free way to where the path begins, which may be a ready hole in the layer, so the real chance may be orders of magnitude lower.", "collisions_per_site_and_s_at_10_Pa": [4000.0, 3700.0, 3400.0], "log10_chance_per_collision_if_the_way_in_is_free": {"rev-vdW-DF2": [0.0, 0.0, 0.0], "r²SCAN+rVV10": [0.0, 0.0, 0.0], "optB88-vdW": [0.0, 0.0, 0.0], "RPBE": [-32.2, -28.4, -25.6], "range": [32.2, 28.4, 25.6], "range_without_RPBE": [0.0, 0.0, 0.0]}}}, "in_rev-vdW-DF2": {"apart": {"Ru(acac)3*": "Ru to 2 Ru; O to 1 Ru (×5); C to 1 Ru (×2)"}, "along_the_path": {"before": {"eV_against_the_top_on_the_structures_mesh": -0.4, "parting_Ru1–O43_Å": 2.09, "bonded": "Ru to 2 Ru; O to 1 Ru (×5); C to 1 Ru (×2)"}, "top": {"eV_against_the_top_on_the_structures_mesh": 0.0, "parting_Ru1–O43_Å": 2.78, "bonded": "Ru to 3 Ru; O to 1 Ru (×5); C to 1 Ru (×2)"}, "after": {"eV_against_the_top_on_the_structures_mesh": -0.31, "parting_Ru1–O43_Å": 3.87, "bonded": "Ru to 3 Ru; O to 1 Ru (×4); C to 1 Ru (×2); O to 2 Ru"}}, "at_the_top": {"bonds_to_the_slab_Å": {"Ru1–Ru(s)": [2.63, 2.75, 3.1], "O15–Ru(s)": [2.32], "C20–Ru(s)": [2.24], "O21–Ru(s)": [2.08], "C22–Ru(s)": [2.28], "O29–Ru(s)": [2.26], "O35–Ru(s)": [2.05], "O43–Ru(s)": [2.19]}, "own_bonds_Å": {"C2–C6": 1.51, "Ru1–O7": 2.06, "C6–O7": 1.28, "C6–C8": 1.4, "C8–C10": 1.4, "C10–C11": 1.5, "Ru1–O15": 2.08, "C10–O15": 1.31, "C16–C20": 1.51, "Ru1–O21": 2.02, "C20–O21": 1.37, "C20–C22": 1.44, "C22–C24": 1.42, "C24–C25": 1.49, "Ru1–O29": 2.04, "C24–O29": 1.31, "C30–C34": 1.5, "C34–O35": 1.27, "C34–C36": 1.41, "C36–C38": 1.39, "C38–C39": 1.5, "C38–O43": 1.32}, "bader_charge_e": -0.72, "bader_charges_e": {"Ru1": 1.04, "C2": 0.02, "C6": 0.75, "O7": -1.07, "C8": -0.03, "C10": 0.68, "C11": 0.01, "O15": -1.08, "C16": 0.04, "C20": 0.45, "O21": -0.96, "C22": -0.1, "C24": 0.68, "C25": -0.02, "O29": -1.08, "C30": -0.01, "C34": 0.8, "O35": -1.13, "C36": -0.01, "C38": 0.67, "C39": 0.02, "O43": -1.12}, "work_function_eV": {"the_layer_alone": 5.87, "with_it": 4.13}, "wavenumbers_cm-1": "137i 54 57 63 74 84 88 97 105 107 111 117 123 134 159 172 180 183 185 191 201 202 214 225 236 242 251 264 265 273 278 289 299 310 343 352 364 401 410 428 434 444 487 497 522 530 534 590 594 599 633 634 656 667 773 789 833 862 894 901 916 926 928 934 971 991 999 1001 1005 1005 1006 1010 1012 1013 1017 1114 1173 1190 1210 1224 1256 1267 1275 1319 1337 1341 1343 1343 1346 1354 1358 1397 1404 1408 1412 1416 1417 1418 1418 1424 1426 1428 1429 1457 1477 1499 1521 1527 2529 2903 2924 2924 2938 2951 2976 2984 2990 3001 3006 3007 3037 3039 3048 3050 3051 3052 3062 3093 3106", "to_the_nearest_spectators_Å": ["H14–O(l) 2.22", "H27–O(l) 2.27", "H33–O(l) 2.28"], "structure_Å": "Ru1 0.00 0.00 1.14; C2 -0.43 0.01 5.43; H3 0.18 -0.38 6.25; H4 -1.47 -0.34 5.55; H5 -0.46 1.11 5.50; C6 0.09 -0.38 4.08; O7 -0.66 -0.04 3.09; C8 1.29 -1.10 3.97; H9 1.75 -1.41 4.91; C10 1.93 -1.56 2.82; C11 3.10 -2.48 2.98; H12 3.08 -3.25 2.19; H13 3.07 -2.97 3.96; H14 4.04 -1.93 2.87; O15 1.60 -1.25 1.59; C16 1.86 3.49 2.82; H17 2.89 3.31 2.48; H18 1.67 4.57 2.80; H19 1.76 3.11 3.85; C20 0.89 2.76 1.93; O21 1.24 1.44 1.82; C22 -0.49 3.16 1.86; H23 -0.70 4.12 2.34; C24 -1.65 2.40 1.54; C25 -2.97 3.02 1.79; H26 -3.32 3.61 0.88; H27 -3.74 2.29 2.06; H28 -2.91 3.81 2.56; O29 -1.65 1.19 1.05; C30 0.89 -5.31 3.00; H31 0.95 -5.16 4.08; H32 1.90 -5.40 2.56; H33 0.36 -6.27 2.80; C34 0.13 -4.22 2.30; O35 0.44 -3.99 1.08; C36 -0.87 -3.53 3.01; H37 -1.00 -3.82 4.05; C38 -1.81 -2.61 2.54; C39 -2.94 -2.20 3.43; H40 -2.77 -2.49 4.47; H41 -3.87 -2.69 3.08; H42 -3.12 -1.12 3.36; O43 -1.84 -2.07 1.34; Ru(s) -0.12 0.30 -1.59; Ru(s) -1.41 -1.97 -0.81; Ru(s) 1.81 1.38 -0.19; Ru(s) 3.13 -1.08 -0.13; Ru(s) 0.58 3.68 -0.09; Ru(s) -2.67 0.50 -0.85; Ru(s) -0.12 -4.32 -0.86; O(l) 4.80 -1.70 0.79; O(l) -5.84 1.81 1.36; O(l) -0.71 -7.71 1.41"}}, "notes": ["In RPBE the reactant lies above the free molecule at this structure, so barriers and rates from that state mean little there."], "run_times": ["a search for a fragment's layers with the learned potential PET-MAD (140 atoms): 4,876 s on 16 vCPUs (AMD EPYC).", "anneals by molecular dynamics, and relaxations with a learned potential, and not DFT (110 atoms): 48 s on one shared H100.", "relaxations with a learned potential, and not DFT (110 atoms): 1 s on one shared H100.", "rev-vdW-DF2 relaxation of a slab in our DFT code, 5 runs (110 atoms): 116 to 188 s each on 16 vCPUs (AMD EPYC).", "rev-vdW-DF2 single point on a slab in our DFT code, with a search for lower electronic states, 4 runs (110 to 153 atoms): 84 to 1,027 s each on 16 vCPUs (AMD EPYC, Intel Xeon).", "a search for a fragment's poses with the learned potential PET-MAD (143 atoms): 3,993 s on 16 vCPUs (Intel Xeon).", "a search for a step's saddles with the learned potential PET-MAD, 3 runs (143 to 153 atoms): 638 to 3,934 s each on 16 vCPUs (AMD EPYC, Intel Xeon).", "a search for a fragment's poses among spectators with the learned potential PET-MAD (153 atoms): 2,736 s on 16 vCPUs (AMD EPYC).", "rev-vdW-DF2 search for a saddle and its ends in our DFT code, with the learned potential PET-MAD choosing the steps, 2 runs (153 atoms): 1,076 to 3,148 s each on 16 vCPUs (AMD EPYC).", "r²SCAN+rVV10 single point on a slab in our DFT code, with a search for lower electronic states, 2 runs (110 to 153 atoms): 303 to 512 s each on 16 vCPUs (AMD EPYC, Intel Xeon).", "optB88-vdW single point on a slab in our DFT code, with a search for lower electronic states, 2 runs (110 to 153 atoms): 121 to 210 s each on 16 vCPUs (AMD EPYC, Intel Xeon).", "RPBE single point on a slab in our DFT code, with a search for lower electronic states, 2 runs (110 to 153 atoms): 101 to 164 s each on 16 vCPUs (AMD EPYC, Intel Xeon).", "rev-vdW-DF2 force constants of an adsorbate by finite differences in our DFT code, 8 runs (153 atoms): 1,448 to 2,276 s each on 16 vCPUs (AMD EPYC, Intel Xeon)."]}